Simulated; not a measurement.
{"formula": "PaUO4", "space_group": "I4_1/amd", "property": "band gap", "method": {"name": "HSE06, without phonons or spin–orbit coupling", "program": "dft", "known_error": "In our tests on four magnetic dioxides of actinides, HSE06 missed the measured gap by 0.3 eV on average."}, "notes": ["The least direct gap is taken within one spin.", "HSE06's band edges were sought on its k-mesh, at points where the ground state's bands lie at or near their edges, and where its own levels pointed to a narrower gap. So a place that symmetry doesn't fix is usually taken from those bands, and is only rough.", "HSE06 with spin–orbit coupling isn't set up here for magnets.", "Spin–orbit coupling, which is left out, splits a partly filled f shell, and may change this gap markedly.", "Coordinates of k are in the reciprocal axes of the conventional cell.", "The remaining notes are on the crystal's structure and ground state.", "Few compounds of Pa have been made, so a missing competing phase is likelier than usual.", "A partly filled 5f shell has several states in r²SCAN, and a calculation can end in one that is up to 0.1 eV per atom above the lowest, with another gap and another ranking of the magnetic orders.", "The ground state's moments on protactinium and uranium are the spins alone, without the orbital moments that spin–orbit coupling brings. The real moments on protactinium and uranium, and their order, may be quite different, or they may vanish.", "r²SCAN puts the filled 5f levels of protactinium too high and the empty ones too low, so the real gap may be much wider than r²SCAN's, as it was by 1.5 to 2 eV in our tests of three dioxides.", "r²SCAN+U can choose the wrong magnetic order, or give one to a crystal that really has none."], "caution": "Some of these results are doubtful; see the notes after them.", "values": {"band_gap_eV": 0.49, "gap_type": "indirect", "valence_top_at": "near k = (0.27, 0.07, 1)", "conduction_bottom_at": "zone-boundary point k = (0.5, 0, 0.5)", "least_direct_gap_eV": 0.61, "least_direct_gap_at": "zone-boundary point k = (0.5, 0, 0.5)", "band_gap_with_spin_orbit_eV": null, "sizes_of_the_largest_moments_within_atomic_spheres_μB": {"U": 1.87, "Pa": 0.66}}, "structure": {"origin_choice": 2, "cell": {"a": 5.485, "c": 10.937}, "sites": [["Pa", "4a", 0, 0.75, 0.125], ["U", "4b", 0, 0.25, 0.375], ["O", "16f", 0.2368, 0, 0]], "relaxed_in": "r²SCAN+U (U = 1 eV on uranium)", "starting_structure": "a calculated one from the Alexandria database"}, "ground_state": {"method": "r²SCAN+U", "program": "dft", "energy_above_hull_meV_per_atom": 0, "band_gap_eV": 0.12, "band_gap_with_spin_orbit_eV": 0.0, "magnetic_order": "ferromagnetic"}, "notes_on_the_results": {"notes": ["Both edges belong to the majority spin.", "HSE06's state is the lower of two that were found with the d or f orbitals filled differently, by 10 meV per atom.", "The remaining notes are on the crystal's structure and ground state.", "An order of the f orbitals shifts atoms by up to 0.03 Å, which is averaged out in the structure that is given."]}, "run_times": {"this_property": ["HSE06 single point with band energies, 3 runs (12 atoms, 45 k-points, spin-polarised): from 7.8 min (bands at 8 k-points) to 13 min (bands at 9 k-points) on 16 vCPUs, summing to 31 min.", "PBEsol+U single point, 2 runs (12 atoms, 16 k-points, spin-polarised): 18 s to 2.5 min each on 4 vCPUs (Intel Xeon).", "PBEsol+U search for the lowest filling of the orbitals (12 atoms, 16 k-points, spin-polarised, light settings): 3.7 min on 4 vCPUs (Intel Xeon).", "Together these used 8.6 vCPU-hours."]}}